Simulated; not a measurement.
{"formula": "Na2LiNp3Se6", "space_group": "C2/m", "property": "orbital make-up of the electronic states", "method": {"name": "r²SCAN+rVV10, with Löwdin's projections of the states", "program": "our DFT code", "known_error": "In our tests on 61 crystals, our DFT code and VASP agreed within 0.05 eV on a centre and 1 point on a share nine times in ten, but another choice of orbitals often changes a share by 10 to 60% of itself, and typically moves a centre by 0.1 eV, or by 0.3 for an early metal's d and 0.7 for a metal's p."}, "notes": ["Our DFT code projects the states on free atoms' orbitals, made orthogonal by Löwdin's method, and our own script averages over energy, so counts and shares are approximate.", "A shell's centre is the mean energy of the middle 80% of its filled states, over all its element's atoms, and its marks are the means around their 10% and 90% points. Its count includes its share of the bonds, so a formally empty shell has one too.", "Energies are from the valence-band top, and states are counted down to −12 eV, or −17 for Np 6d and Se 4p. A shell may have gaps between its marks, so its centre is a mean and needn't be a level. Weight in a distant band can pull a mark far out, and the centre too.", "In reality the 5f states of Np are much changed by spin–orbit coupling and by correlation, which are left out, so their figures are only a rough guide.", "The shares of the highest filled and the lowest empty state are means over any states that are degenerate with them. Those within 0.3 eV can differ, since a flatter band nearby can outweigh that state.", "The rest of the states lies in shells that aren't named, such as most elements' outer s, or in no orbital, as between the atoms. Most metals' empty p shells aren't projected on, so their neighbours' counts and shares take in part of that weight.", "The d shell of Np is wide enough to take in part of the neighbours' states, so its weight in the filled states can be too high.", "These states are calculated without spin–orbit coupling, which would split Se 4p, and could mix or swap the make-up of the band edges.", "The remaining notes are on the crystal's structure and ground state.", "A partly filled 5f shell has several states in r²SCAN, and a calculation can end in one that is up to 0.1 eV per atom above the lowest, with another gap and another ranking of the magnetic orders.", "The ground state's moments on neptunium are the spins alone, without the orbital moments that spin–orbit coupling brings. The real moments on neptunium, and their order, may be quite different, or they may vanish.", "r²SCAN puts the filled 5f levels of neptunium too high and the empty ones too low, so the real gap may be much wider than r²SCAN's.", "The ground state's two gaps alone don't show whether spin–orbit coupling has inverted the bands.", "With spin–orbit coupling a gap in r²SCAN+rVV10 is usually too narrow, unless the bands are inverted, so it needn't be nearer the real one than the gap without.", "r²SCAN+rVV10 can choose the wrong magnetic order, or give one to a crystal that really has none."], "caution": "The crystal's structure or ground state is in some doubt; see the notes after the results.", "values": {"filled_shells": {"Np 6d": {"electrons_per_atom": 1.9, "centre_eV": null, "lower_mark_eV": null, "upper_mark_eV": -2.1}, "Np 5f": {"electrons_per_atom": 4.2, "centre_eV": -0.68, "lower_mark_eV": -1.9, "upper_mark_eV": -0.3}, "Se 4p": {"electrons_per_atom": 4.7, "centre_eV": -2.98, "lower_mark_eV": -4.2, "upper_mark_eV": -2.1}}, "shares_within_0.3_eV_of_the_valence_band_top_percent": {"Np 5f": 80, "Se 4p": 15, "Np 6d": 4, "the rest": 1}, "shares_within_0.3_eV_of_the_conduction_band_bottom_percent": {"Np 6d": 68, "Np 5f": 14, "Se 4p": 10, "the rest": 8}, "shares_of_the_highest_filled_state_percent": {"Np 5f": 76, "Se 4p": 23, "the rest": 1}, "shares_of_the_lowest_empty_state_percent": {"Np 6d": 82, "Se 4p": 9, "the rest": 8}, "other_spins_edge_below_the_valence_band_top_eV": 1.71, "other_spins_edge_above_the_conduction_band_bottom_eV": 0.6, "top_and_bottom_have_opposite_spins": false}, "structure": {"cell": {"a": 7.301, "b": 12.642, "c": 7.153, "beta": 109.9}, "sites": [["Na", "4g", 0, 0.3339, 0], ["Li", "2a", 0, 0, 0], ["Np", "2d", 0, 0.5, 0.5], ["Np", "4h", 0, 0.168, 0.5], ["Se", "4i", 0.2438, 0, 0.7442], ["Se", "8j", 0.2509, 0.3355, 0.7459]], "relaxed_in": "r²SCAN+rVV10", "starting_structure": "a calculated one from the Alexandria database"}, "ground_state": {"method": "r²SCAN+rVV10", "program": "our DFT code", "energy_above_hull_meV_per_atom": 7, "magnetic_order": "ferromagnetic", "kind_of_order_is_decided_in_this_method": false}, "notes_on_the_results": {"notes": ["Part of Np 6d lies far down, among the s bands, which pull its lower mark down to −13.0 eV, and can pull its centre too, which comes out at −4.33 eV, so neither is given as a value.", "The remaining notes are on the crystal's structure and ground state.", "The magnetic order is undecided, since an order that lay near or below parallel spins in rougher runs has no final run on this structure.", "The gap depends on the magnetic order: on the k-points of the final runs in r²SCAN+rVV10, an order with opposed spins at +10.3 meV per Np has a gap about 0.4 eV wider than the given order's."]}, "run_times": {"this_property": ["Our DFT code, r²SCAN+rVV10 single point with density of states, with its SCF unconverged (24 atoms, 60 k-points, 336-point k-mesh for the density of states, spin-polarised): 10 min on 16 vCPUs (Intel Xeon).", "Our DFT code, r²SCAN+rVV10 single point with density of states (24 atoms, 60 k-points, 336-point k-mesh for the density of states, spin-polarised): 19 min on 32 vCPUs (Intel Xeon).", "Together these used 13 vCPU-hours."]}}